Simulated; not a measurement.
{"formula": "ZnCr2O4", "space_group": "Fd-3m", "property": "the optical frequencies, with the atoms that move in each", "method": {"name": "lattice dynamics at Γ, starting from the crystal as relaxed in optB86b-vdW", "program": "VASP 6.6.1", "run_in": "optB86b-vdW", "as_run": ["VASP calculated the vibrations at Γ from displacements in optB86b-vdW, for the relaxed crystal, in its magnetic order and averaged over that order's domains."], "in_general": "The harmonic frequencies at the zone centre of the primitive cell are calculated in the ground state's own method and magnetic order, for a metal or an insulator. They leave out the longitudinal shift, anharmonicity and the rest of the zone, so they can't show that a crystal is stable. Against 15 or more crystals' measurements, r²SCAN's and HSE06's highest frequency was typically 2 or 3% off, more if soft. Our DFT code gives the force constants, or VASP the forces on displaced atoms, from which our own scripts take them. The scripts impose the crystal's symmetry and the acoustic sum rule, and find the modes."}, "notes": ["VASP calculated the vibrations at Γ from displacements in optB86b-vdW, for the relaxed crystal, in its magnetic order and averaged over that order's domains."], "structure": {"origin_choice": 2, "cell": {"a": 8.324}, "sites": [["Zn", "8a", 0.125, 0.125, 0.125], ["Cr", "16d", 0.5, 0.5, 0.5], ["O", "32e", 0.2612, 0.2612, 0.2612]], "relaxed_in": "optB86b-vdW", "starting_structure": "a measured one from the Crystallography Open Database"}, "values": {"lowest_optical_vibration_at_Γ_in_cm⁻¹": 165, "highest_vibration_at_Γ_without_the_longitudinal_shift_in_cm⁻¹": 662}, "notes_on_the_results": {"notes": ["Optical vibrations at Γ in cm⁻¹, each with the element that has the largest share of its kinetic energy: 165 (×3, 50% Zn), 178 (×3, 95% Zn), 199 (×3, 78% Cr), 284 (×2, 96% Cr), 334 (×3, 67% Cr), 397 (90% Cr), 420 (×3, 100% O), 437 (×2, 100% O), 446 (×3, 78% O), 467 (×2, 96% O), 477 (×3, 65% O), 490 (×3, 97% O), 579 (×3, 98% O), 595 (×3, 79% O), 638 (90% O), 662 (100% O). In a polar crystal these are the transverse frequencies.", "Each element's frequency in cm⁻¹, if one of its atoms moved in every primitive cell, all in step, with the other atoms held, as a root mean square over sites and directions: Zn 204, Cr 327 and O 486. The root mean square of all the frequencies at Γ, with the three acoustic ones as zero, is 414 cm⁻¹."]}, "run_times": {"this_calculation": ["VASP, optB86b-vdW forces in one displaced cell for Γ phonons, 11 runs (28 atoms, 64 k-points, spin-polarised): 13 to 21 min each on 16 vCPUs, summing to 3.3 h."]}}